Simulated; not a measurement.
{"formula": "FeP2", "space_group": "Pnnm", "property": "point defect", "of": {"defect": "N on P's site"}, "method": {"name": "r²SCAN supercell at one k-point, searched from several starting structures in PBEsol, corrected for its size, and set against HSE06's band edges", "program": "VASP 6.6.1, with our DFT code for the band edges and the permittivity, our DFT code for the search for higher spins, and pydefect 0.10.1 for the correction"}, "notes": ["Charges from +2 to −2 were calculated, in a supercell of 72 atoms whose images lie 9.9 Å apart. There, at one mean-value k-point, away from Γ, VASP relaxed 16 defect structures with PBEsol, and then, with r²SCAN, the best at each charge that the defect held. A relaxation stops, often at its first step in the second functional, once it is predicted to gain under 4 meV more in the first or 8 meV in the second, and that gain is counted. One that runs out of steps may have up to 50 meV left. The size correction (after Kumagai and Oba) uses a static permittivity of 27 to 37 by axis.", "N₂ is taken as no richer than at 1000 K and 1 bar, and all else is at 0 K."], "values": {"host_band_gap_eV": 1.57, "stable_charges": null, "transition_levels": [{"charges": "+2/+1", "above_valence_band_eV": null, "below_conduction_band_eV": null}, {"charges": "+1/0", "above_valence_band_eV": null, "below_conduction_band_eV": null}], "formation_energy_with_fermi_level_at_valence_band_top_eV": {"+2": 1.58, "+1": 2.2, "0": 2.9, "-2": 6.11}, "formation_energy_with_fermi_level_in_mid_gap_eV": 2.9, "growth_for_these_energies": {"favours_the_defect": "most", "chemical_potentials_from_elements_at_0_K_eV": {"N": -1.03, "P": -0.4}, "in_equilibrium_with": ["N₂ gas at 1000 K and 1 bar", "solid FeP from the Materials Project"]}, "unpaired_electrons": {"+2": 2, "+1": 1, "0": 0}}, "structure": {"cell": {"a": 4.928, "b": 5.633, "c": 2.718}, "sites": [["Fe", "2a", 0, 0, 0], ["P", "4g", 0.1713, 0.3692, 0]], "relaxed_in": "r²SCAN", "starting_structure": "a calculated one from the Materials Project"}, "ground_state": {"method": "r²SCAN", "program": "our DFT code", "energy_above_hull_meV_per_atom": 0, "magnetic_order": "none"}, "notes_on_the_results": {"notes": ["Aligned by the mean electrostatic potential, HSE06's valence-band top lies 0.52 eV below r²SCAN's, and its conduction-band bottom 0.40 eV above r²SCAN's, whose gap is 0.65 eV with the supercell's settings. Unless it is said below, a deep level stays put while those edges move, so its depth changes by that edge's shift.", "No negative state was found to be stable in the gap (though the crossing (0/−2) lies only 0.03 eV inside the conduction band).", "At a charge of 0, it has 3 P at 1.81 to 2.75 Å and 3 Fe at 2.09 to 2.36 Å, where P had 3 Fe at 2.24 Å and 3 P at 2.24 to 2.72 Å. At a charge of +1, with one unpaired electron and 71% of the atoms' spin on two Fe, it has 3 P at 1.81 to 2.74 Å and 3 Fe at 2.06 to 2.36 Å, where P had 3 Fe at 2.24 Å and 3 P at 2.24 to 2.72 Å. At a charge of +2, with two unpaired electrons and 71% of the atoms' spin on three Fe, it has 3 P at 1.80 to 2.74 Å and 3 Fe at 2.07 to 2.30 Å, where P had 3 Fe at 2.24 Å and 3 P at 2.24 to 2.72 Å.", "At a charge of −2 it or the atoms near it can rearrange, but the best such structure that was found misses being stable by 0.06 eV where it comes nearest: it has 2 P at 1.75 to 2.07 Å and 2 Fe at 2.10 to 2.31 Å, where P had 3 Fe at 2.24 Å and 3 P at 2.24 to 2.72 Å (of which 1 Fe is now 2.80 Å away and 1 P is now 3.13 Å away), and lies 0.5 Å off the site.", "Where a closed shell's last filled and first empty orbitals lay close in energy and were at least partly localised, our DFT code relaxed it in r²SCAN both without spin and as a triplet. For the charge of +2, where they lay 0.04 eV apart, the triplet was then relaxed in VASP too, and there it lies 1.56 eV lower than the closed shell once the spread carriers have moved with the band edges (0.52 eV lower before), and so takes its place. For the charge of −2, where they lay 0.28 eV apart, the triplet puts an electron into the conduction band, and so isn't counted as a state of the defect; its total energy is 0.50 eV lower than the closed shell's. With the true, wider gap the defect might hold such a triplet, so the spin at −2 is unsure in r²SCAN. No state with opposed spins and no net moment was sought.", "The following capture's numbers are only for information, and aren't settled, since its level isn't. At a charge of +1 the defect can capture an electron from the conduction-band bottom, which frees 0.87 eV. The atoms then move, by 0.9 amu^½ Å in mass-weighted distance, and give 0.22 eV to phonons, so the emission peaks at 0.65 eV. Of that relaxation, 0.04 eV is the correction for the cell's size, mostly for the ions' polarisation beyond it. The motion and its forces are only those within the cell. By the forces that set off that motion, the phonons' mean energy is 47 meV. That makes the band 0.24 eV wide at half its height in the cold, and 0.28 eV at 300 K. The classical barrier to capture and the Huang–Rhys factor are too sensitive to the small forces that were left on the initial structure to be given. Any error in HSE06's gap passes into these energies. Stiff modes rule the phonons' mean energy, so a Huang–Rhys factor made from it would be a lower bound. In our tests in GaN, this method's emission peaks were 0.15 to 0.9 eV too low.", "This method gives each carrier all of its band edge's move from r²SCAN to HSE06, or none of it, though a carrier may really take a part. Carriers that several atoms near the defect share are given none, which may leave the calculated state too low at a charge of +2 and +1. That leaves the list of stable charges and the levels (+2/+1) and (+1/0) unsettled.", "These numbers aren't settled, and are only for information. The charges that came out stable are +2, +1 and 0. Counted from the valence-band top, the runs put the level (+2/+1) at 0.62 eV and the level (+1/0) at 0.70 eV.", "The charge +1 is stable by only 0.04 eV, which is within this method's error, so it may not be stable at all. Each charge's spin was chosen at a k-point that splits degenerate levels, and in PBEsol unless another came close there or a triplet was run as above, so a higher one may be the true one. An electron that might trap itself beside it wasn't sought. Only the nearest neighbours are listed, so longer bonds may be left out. HSE06 may make the gap of a non-magnetic compound of Fe far too wide, as it does pyrite's by over 1 eV, so levels may lie nearer one edge or both than is given. The edges' error also passes into the formation energies of charged states, and of those with a shallow or localised carrier.", "The remaining notes are on the crystal's structure and ground state.", "At its size, the gap in r²SCAN is typically 20 to 40% too narrow, by our tests, and can be under half the real one."], "on_the_method": {"known_error": "This sort of defect wasn't checked systematically, but donors' levels deeper than 0.1 eV were 0.4 eV from measured ones on average, and anion vacancies' 0.6 eV; formation energies were 0.5 eV off for Schottky and Frenkel pairs, nearly all in halides, and a like calculation of neutral oxygen vacancies was 0.8 eV off."}}, "run_times": {"this_property": ["Our DFT code, r²SCAN single point (6 atoms, 108 k-points): 5 s on 4 vCPUs (AMD EPYC).", "Our DFT code, HSE06 single point with band energies (6 atoms, 250 k-points, bands at 5 k-points): 66 s on 16 vCPUs (AMD EPYC).", "Our DFT code, r²SCAN single point with band energies (6 atoms, 270 k-points, bands at 4 k-points): 5 s on 4 vCPUs (AMD EPYC).", "Our DFT code, r²SCAN DFPT Γ-point phonons, permittivity and Born charges with their ground state (6 atoms, 320 k-points, further k-points of its own for the field's response): 24 s on 16 vCPUs (AMD EPYC).", "pydefect, finite-size charge corrections, 33 runs: 2 to 5 s each on 4 vCPUs (AMD EPYC), summing to 94 s.", "Our DFT code, r²SCAN relaxation of a supercell's atoms, to compare its spins, 4 runs (72 atoms, 1 k-point): from 1.9 min (4 steps) to 11 min (spin-polarised, 9 steps) on 4 vCPUs (Intel Xeon), summing to 21 min.", "Its runs, timed or not, include those on the perfect crystal, and any on an element, but not those behind its hull of competing phases."]}}